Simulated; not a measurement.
{"formula": "RbCeSn2Br8", "space_group": "P-1", "property": "Bader charges", "method": {"name": "r²SCAN+U (U = 1 eV on Ce), with Bader's analysis of the density", "program": "our DFT code", "known_error": "In our tests on over 100 crystals, our DFT code's and VASP's mean charges of an element differed by 0.01 e in the median, and by about 0.3 e at most, in perchlorates, where our DFT code's match a calculation with all the electrons."}, "notes": ["Sites are numbered by element in the order of the structure's list, and are given only where an element's atoms differ by 0.05 e or more.", "A Bader charge is not an oxidation state: in a salt it's usually smaller, and in an alloy it also counts how the atoms share the space.", "Our own script averages the atoms' charges, and gives any maximum of the density on a bond between two like atoms of a non-metal or metalloid to those atoms.", "The values leave out spin–orbit coupling.", "The remaining notes are on the crystal's structure and ground state.", "In our tests on UO₂, CeO₂ and CeF₃, the gap in r²SCAN+U was about 1 to 3 eV too narrow (against the measured gaps in Chen and Kaltsoyannis, J. Phys. Chem. C 126, 11426, 2022; Lukens et al., Chemical Science, 2023; and Itoh et al., Journal of Luminescence, 2009).", "r²SCAN+U can choose the wrong magnetic order, or give one to a crystal that really has none."], "caution": "The crystal's structure or ground state is in some doubt; see the notes after the results.", "structure": {"cell": {"a": 6.696, "b": 7.282, "c": 9.646, "alpha": 85.1, "beta": 87.58, "gamma": 88.65}, "sites": [["Rb", "1a", 0, 0, 0], ["Ce", "1b", 0, 0, 0.5], ["Sn", "2i", 0.4995, 0.4883, 0.2479], ["Br", "2i", 0.2381, 0.8319, 0.2854], ["Br", "2i", 0.2471, 0.3359, 0.4672], ["Br", "2i", 0.2685, 0.8616, 0.7199], ["Br", "2i", 0.2588, 0.3836, 0.0566]], "relaxed_in": "r²SCAN+U (U = 1 eV on Ce)", "starting_structure": "a calculated one from the Alexandria database"}, "values": {"mean_charges_e": {"Rb": 0.86, "Ce": 2.0, "Sn": 1.21, "Br": -0.66}, "charges_of_unlike_sites_e": {"Br1": -0.69, "Br2": -0.65, "Br3": -0.68, "Br4": -0.63}, "mean_basin_volumes_Å3": {"Rb": 29.2, "Ce": 21.5, "Sn": 27.1, "Br": 42.2}}, "ground_state": {"method": "r²SCAN+U", "program": "our DFT code", "energy_above_hull_meV_per_atom": 54, "magnetic_order": "ferromagnetic", "kind_of_order_is_decided_in_this_method": false}, "notes_on_the_results": {"notes": ["The basins leave out 6% of the cell, where the density is under 0.001 electrons per bohr³.", "The remaining notes are on the crystal's structure and ground state.", "The magnetic order is undecided, since the lowest states are too close to rank with confidence."]}, "run_times": {"this_property": ["Our DFT code, r²SCAN+U single point with Bader charges (12 atoms, 96 k-points, spin-polarised): 2.0 min on 16 vCPUs (Intel Xeon)."]}}